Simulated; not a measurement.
{"film": "amorphous In–Ga oxide (In:Ga = 1:1)", "defect": "an oxygen vacancy", "method": "Plane-wave PAW DFT in VASP 6.6.1, with the potentials In_d, Ga_d_GW, Zn, O and H, at 450 eV, in a periodic amorphous cell of about 72 metal atoms, made self-consistent at the one k-point (¼, ¼, ¼). Each run begins with a rough one in PBEsol, which in a charged cell gives a BRMIX warning, as it starts from neutral atoms. Every run is a single point at a structure that r²SCAN relaxed in our DFT code, in a cell that a learned potential had quenched. A defect's structure is a minimum from a search about one site. It needn't be the lowest there, nor its charge the stable one. The cell has one defect for about 100 O, and a uniform background cancels any charge. Its O are matched to the perfect film's by the least movement, which also names any vacant site, and a distance from the defect is from the nearest of that site and its H. r²SCAN and LAK are meta-GGAs, and HSE06 is a screened hybrid. A shift is a core electron's binding energy, as XPS sees it, less its element's mean in the perfect cell. An initial-state shift has no hole, and is that of the depth of r²SCAN's 1s level, for the metals too. A shift with the hole comes from the cost in total energy of taking an electron from one atom's O 1s, In 3d, Ga 2p or Zn 2p shell and out of the cell, while the valence electrons relax, without spin, and the atoms and the other core electrons are held. That cost less the 1s level's depth is set against its mean over eight O, or two atoms of that metal, drawn at random from the perfect cell, and the difference is added to the initial-state shift. A defect's cell is aligned with the perfect one on the levels of the half of the atoms that lie furthest from the defect. The atoms described are any hydroxyl's O, the nearest metal to any H on metal and, where electrons are trapped, the nearby metal or pair of metals whose spheres gain most s electrons in r²SCAN. Beside an H, those must also match the metals that hold the electrons in our DFT code. If that leaves no O or no metal, the most changed one is added, which is that within 4 Å whose 1s level the defect moves most, up or down. In, Ga and Zn count as bonded to O within 2.65, 2.35 and 2.5 Å, and to H within 2.45, 2.2 and 2.25, and H to O within 1.3.", "film's_making": "The film is modelled by 8 cubic, periodic and stoichiometric cells of 180 atoms, with no surface and no hydrogen of their own. A learned potential cooled each from a melt, at 10 K/ps from 1,900 to 700 K, at no pressure. r²SCAN relaxed the cells to zero pressure, though a cube keeps a shear stress of about 1 GPa, and aged them: it put a vacancy (neutral, and +2) or a proton at each O, or a hydride beside each metal atom, relaxed, undid that and relaxed again, and kept any form that was over 0.04 eV lower with no O–O or metal–metal bond. A wider search can still find lower ones. A sputtered or ALD film isn't made so, and its structure may differ.", "known_errors": "An initial-state shift can have the wrong sign beside a defect: in our first 450 or so defects, r²SCAN's hole added 0.4 to 1.0 eV at a hydroxyl, and took 0.3 to 1.0 eV from a metal with trapped electrons, 0.2 ± 0.1 from a hydride's metal and 0.1 ± 0.2 from an O beside a vacancy. Beside a charged defect that was alone, with no free carriers, the shifts would be roughly 0.2 eV higher for each positive charge and lower for each negative one, which can be 100% of them, and that isn't added. The few drawn atoms leave the zero of the shifts with a hole unsure by about 0.04 eV, or 8% of a shift of 0.5 eV. In five defects' cells, a cutoff of 600 eV or four k-points moved r²SCAN's shifts by at most 0.01 eV, or 2% of their mean size. Between gases, such shifts were within about 5% of those of PySCF with all electrons, though each metal had only two or three gases. No larger cell was tried, and no second code has repeated a film.", "lab_check": "Against hydroxyls' measured O 1s shifts in eight crystalline hydroxides and oxyhydroxides, r²SCAN's were 14% (0.16 eV) off on average, mostly too small, which passes our bar of 25%. LAK's and HSE06's were 12% off. In amorphous InGaZnO₄, ZnGa₂O₄ and ZnAl₂O₄, seven separations of O 1s from a metal's line, less the same in that metal's own oxide, were 92% (0.23 eV) off in r²SCAN, which misses that bar, though the sources themselves scatter by 0.1 to 0.3 eV. The shifts of metal–metal bonds in GaSe and InSe had the right sign and were 33% too small, but are too few for a test. No shift at a vacancy or a hydride was checked.", "series": "XPS shifts: oxygen vacancies in amorphous In–Ga oxide (In:Ga = 1:1)", "cell": {"name": "cell 5, site 122", "atoms_with_no_defect": "In36 Ga36 O108", "side_Å": 13.21, "film's_density_g/cm³": 6.02}, "charge": "+2", "metals_about_the_vacant_site_in_the_perfect_film": "Ga3", "atoms_within_4_Å_of_the_defect_or_described_below,_by_their_numbers_in_this_cell,_xyz_in_Å": "the vacant site: 0.00 0.00 0.00; O 152: 0.55 -0.06 1.47; Ga 45: 0.59 1.76 1.12; Ga 68: 1.70 -1.23 0.60; O 156: -2.37 0.31 -0.96; Ga 44: -2.57 -0.87 0.49; O 84: -0.84 2.62 0.41; Ga 55: -1.67 2.06 -1.10; O 139: 2.84 -0.69 -0.80; O 137: 1.14 -2.85 0.08; O 95: 2.12 2.25 0.22; O 171: -1.79 -2.58 0.60; O 161: -2.40 -0.09 2.16; O 100: -0.53 2.25 -2.56; O 174: 0.26 -0.59 -3.42; Ga 52: -0.50 -3.41 -0.50; In 15: -0.64 -0.45 3.40; O 159: -1.07 -2.92 -2.15; In 6: 2.31 -0.70 -2.95; O 122: 0.39 2.82 2.65; O 157: 3.17 -1.38 1.80", "atoms": [{"line": "O 1s of atom 157", "is": "the most changed O within 4 Å", "neighbours_(and_how_many_O_each_metal_has)": "Ga at 1.90 Å (4 O), Ga at 1.94 Å (4 O), Ga at 2.03 Å (6 O), In at 2.38 Å (6 O)", "from_the_defect_Å": 3.9, "in_the_perfect_film": "Ga at 1.95 Å (6 O), Ga at 2.00 Å (5 O), Ga at 2.02 Å (5 O), In at 2.33 Å (6 O)", "moved_from_there_Å": 0.1, "initial-state_shift_in_r²SCAN_eV": 1.02, "of_which_the_change_from_the_perfect_film_eV": 0.7, "shift_with_the_hole_eV": {"r²SCAN": 1.12, "LAK": 1.14, "HSE06": 1.15}}, {"line": "In 3d of atom 15", "is": "the most changed metal within 4 Å", "neighbours": "O at 2.05, 2.10, 2.18, 2.25 and 2.30 Å; nearest metal Ga at 3.29 Å", "from_the_defect_Å": 3.49, "in_the_perfect_film": "O at 2.04, 2.05, 2.16, 2.18 and 2.27 Å; nearest metal Ga at 3.29 Å", "moved_from_there_Å": 0.23, "initial-state_shift_in_r²SCAN_eV": 0.51, "of_which_the_change_from_the_perfect_film_eV": 0.35, "shift_with_the_hole_eV": {"r²SCAN": 0.44, "LAK": 0.45, "HSE06": 0.5}}], "other_atoms_within_4_Å": {"columns": "the atom (and its neighbours), its distance from the defect in Å, its initial-state shift in r²SCAN, and the change in that from the perfect film, in eV", "rows": ["O 152 (InGa2, was InGa3) 1.57 1.18 0.55", "Ga 45 (4 O, was 5 O) 2.17 0.20 0.11", "Ga 68 (4 O, was 5 O) 2.18 0.59 0.32", "O 156 (InGa2) 2.58 0.62 0.09", "Ga 44 (4 O) 2.76 0.40 0.22", "O 84 (Ga3) 2.78 0.08 -0.08", "Ga 55 (4 O) 2.87 0.03 -0.07", "O 139 (In2Ga2) 3.03 0.66 0.30", "O 137 (Ga3) 3.07 0.39 0.05", "O 95 (InGa2) 3.10 0.50 0.42", "O 171 (InGa2) 3.20 0.52 0.19", "O 161 (In2Ga) 3.23 0.32 0.07", "O 100 (In2Ga) 3.45 0.17 0.09", "O 174 (In2Ga) 3.48 -0.07 -0.01", "Ga 52 (4 O) 3.48 0.05 0.10", "O 159 (InGa2) 3.78 -0.20 0.02", "In 6 (5 O) 3.81 0.57 -0.08", "O 122 (InGa2, was In2Ga2) 3.89 0.40 0.11"]}, "initial-state_shifts_in_r²SCAN_of_the_cell's_107_O": {"mean_change_from_the_perfect_film_of_the_13_within_4_Å_eV": 0.19, "greatest_eV": {"here": 1.18, "at_the_same_sites_in_the_perfect_film": 0.98}, "number_over_+0.8_eV": {"here": 5, "at_the_same_sites_in_the_perfect_film": 2}}, "rough_addition_to_the_shifts_beside_the_defect_if_it_were_alone,_with_no_background_or_free_carriers,_as_a_point_charge_in_the_film's_calculated_static_permittivity_eV": 0.39, "mean_seconds_for_one_hole_on_16_vCPUs,_with_the_last_two_starting_from_r²SCAN's_orbitals": {"the start in PBEsol": 315, "r²SCAN": 492, "LAK": 684, "HSE06": 2884}, "run_times": ["r²SCAN ground state, with core levels and field gradients, in VASP, 2 runs (179 to 180 atoms): 792 to 880 s each on 16 vCPUs (AMD EPYC, Intel Xeon).", "single points with a core hole in r²SCAN, then LAK, then HSE06, in VASP, 2 runs (179 atoms): 3,842 to 4,914 s each on 16 vCPUs (AMD EPYC).", "LAK ground state, with core levels and field gradients, in VASP (179 atoms): 900 s on 16 vCPUs (AMD EPYC).", "HSE06 ground state, with core levels and field gradients, in VASP (179 atoms): 8,007 s on 16 vCPUs (AMD EPYC)."]}